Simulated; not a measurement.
{"formula": "Tl4La3NpS8", "space_group": "R-3m", "property": "refractive index and optical absorption", "method": {"name": "r²SCAN+rVV10 by independent particles, moved to HSE06's gap, without excitons, local fields, phonons or spin–orbit coupling", "program": "dft", "known_error": "We have no test on magnets, and in our tests on 54 other crystals with direct gaps over 1.2 eV, it missed the refractive index measured below the gap by 3% on average."}, "notes": ["Spin–orbit coupling, which is left out, splits a partly filled f shell, and may change the gap and this spectrum markedly.", "The onsets share the error of HSE06's gap. We have no test on such magnets, and in our tests on four magnetic dioxides of actinides HSE06 missed the measured gap by 0.3 eV on average.", "The remaining notes are on the crystal's structure and ground state.", "A partly filled 5f shell has several states in r²SCAN, and a calculation can end in one that is up to 0.1 eV per atom above the lowest, with another gap and another ranking of the magnetic orders.", "The ground state's moments on neptunium are the spins alone, without the orbital moments that spin–orbit coupling brings. The real moments on neptunium, and their order, may be quite different, or they may vanish.", "r²SCAN puts the filled 5f levels of neptunium too high and the empty ones too low, so the real gap may be much wider than r²SCAN's.", "With spin–orbit coupling a gap in r²SCAN+rVV10 is usually too narrow, so it needn't be nearer the real one than the gap without.", "r²SCAN+rVV10 can choose the wrong magnetic order, or give one to a crystal that really has none."], "caution": "Some of these results are doubtful; see the notes after them.", "structure": {"cell": {"a": 8.442, "c": 22.092}, "sites": [["Tl", "3a", 0, 0, 0], ["Tl", "9e", 0.5, 0, 0], ["La", "9d", 0.5, 0, 0.5], ["Np", "3b", 0, 0, 0.5], ["S", "6c", 0, 0, 0.2364], ["S", "18h", 0.1634, 0.8366, 0.5687]], "relaxed_in": "r²SCAN+rVV10", "starting_structure": "a calculated one from the Alexandria database"}, "values": {"refractive_index_at_long_wavelengths": 2.52, "electronic_permittivity": 6.36, "refractive_index_at_589_nm": 2.73, "refractive_index_at_589_nm_by_polarisation": {"across c": 2.77, "along c": 2.64}, "birefringence_at_long_wavelengths": 0.051, "birefringence_at_589_nm": 0.138, "abbe_number": null, "onset_of_direct_absorption_at_1_per_μm_eV": 2.44, "onset_above_band_gap_eV": 0.02, "onset_of_direct_absorption_at_10_per_μm_eV": 2.75, "direct_absorption_at_589_nm_per_μm": 0, "efficiency_of_an_ideal_solar_cell_0.5_μm_thick_by_direct_absorption_percent": 13.4}, "ground_state": {"method": "r²SCAN+rVV10", "program": "dft", "energy_above_hull_meV_per_atom": 13, "magnetic_order": "antiferromagnetic"}, "notes_on_the_results": {"notes": ["Every transition is moved up by 0.89 eV, which makes the least direct gap 2.43 eV, as in HSE06. That is also its band gap, to within 0.02 eV. The calculated cell, of 32 atoms, is nearly 8 copies of a smaller one, whose bands it folds together, so the least direct gap here may be an indirect gap of that smaller cell.", "The transition across r²SCAN+rVV10's least direct gap is weak: its Kane energy 2|p|²/m is 0.18 eV, as a mean over polarisations (0.27 across c and 0.00 along c). The first transition at that point whose mean Kane energy is 1 eV or more lies 2.06 eV higher.", "Some polarisation reaches 1 per μm at 2.43 eV, and at 2.73 eV all of them do, a spread of 0.31 eV. By axis, it is first reached at 2.43 eV across c and 2.73 eV along c.", "Up to 9 eV, the mean ε₂, smoothed by 0.1 eV, has peaks of 2.0 at 2.8 eV and 12 at 5.3 eV.", "The mean index rises by 0.3245 from 656 to 486 nm, for an Abbe number of 5.3, which doesn't count, since the crystal absorbs at or near those wavelengths.", "Sunlight (AM1.5G) offers 7.3 mA/cm² above the band gap of 2.42 eV, of which a film 500 nm thick on a mirror, with no reflection at its front, absorbs 6.9. With only the radiative loss of a perfect absorber with that gap, a film's efficiency would be 13.4%.", "In a magnet one shift for all transitions is crude, and those within an ion's own shell, which colour many such crystals, are missing. With Tl and Np, spin–orbit coupling could lower the edge by anything from almost nothing to about 1.2 eV, and no value from this spectrum is corrected for that. If p, d or f levels of Tl and Np form a band edge, spin–orbit coupling mixes them, which can brighten a weak or forbidden transition, though not one that parity forbids, and can shrink the spread between polarisations. r²SCAN+rVV10 misplaces the f levels of La and Np, so the transitions from or to them are unreliable.", "The order of its spins splits polarisations that the given structure makes alike, so the spread of the onsets is unsure, and the birefringence may owe something to that order.", "The remaining notes are on the crystal's structure and ground state.", "The spins lie 8.4 Å or more apart and hardly couple, so they would be paramagnetic at all but the lowest temperatures.", "The ground state's band edges weren't searched for again with spin–orbit coupling, so its gap with that may be too wide."]}, "run_times": {"this_property": ["HSE06 single point with band energies, 2 runs (32 atoms, 15 k-points, bands at 5 k-points, spin-polarised): 25 to 35 min each on 32 vCPUs (Intel Xeon).", "PBEsol+U single point, 2 runs (32 atoms, 3 k-points, spin-polarised): 27 to 45 s each on 4 vCPUs (Intel Xeon).", "PBEsol+U search for the lowest filling of the orbitals (32 atoms, 3 k-points, spin-polarised, light settings): 2.8 min on 4 vCPUs (Intel Xeon).", "r²SCAN+rVV10 single point with independent-particle optics, 2 runs (32 atoms, 64 k-points, spin-polarised): 3.5 min (1 k-point for the optics, 155 empty bands) and 78 min (256 empty bands, k·p interpolation between the k-points) on 16 vCPUs (Intel Xeon).", "Together these used 54 vCPU-hours."]}}